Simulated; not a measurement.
{"formula": "Rb2TlSb", "space_group": "P2_1/m", "property": "orbital make-up of the electronic states", "method": {"name": "r²SCAN+rVV10, with Löwdin's projections of the states", "program": "our DFT code", "known_error": "In our tests on 61 crystals, our DFT code and VASP agreed within 0.05 eV on a centre and 1 point on a share nine times in ten, but another choice of orbitals often changes a share by 10 to 60% of itself, and typically moves a centre by 0.1 eV, or by 0.3 for an early metal's d and 0.7 for a metal's p."}, "notes": ["Our DFT code projects the states on free atoms' orbitals, made orthogonal by Löwdin's method, and our own script averages over energy, so counts and shares are approximate.", "A shell's centre is the mean energy of the middle 80% of its filled states, over all its element's atoms, and its marks are the means around their 10% and 90% points. Its count includes its share of the bonds, so a formally empty shell has one too.", "Energies are from the valence-band top, and states are counted down to −17 eV. A shell may have gaps between its marks, so its centre is a mean and needn't be a level. Weight in a distant band can pull a mark far out, and the centre too.", "The shares of the highest filled and the lowest empty state are means over any states that are degenerate with them. Those within 0.3 eV can differ, since a flatter band nearby can outweigh that state.", "The rest of the states lies in shells that aren't named, such as most elements' outer s, or in no orbital, as between the atoms. Most metals' empty p shells aren't projected on, so their neighbours' counts and shares take in part of that weight.", "These states are calculated without spin–orbit coupling, which would split Rb 4p, Sb 5p and Tl 6p.", "The remaining notes are on the crystal's structure and ground state.", "Without spin–orbit coupling, a narrow gap in r²SCAN+rVV10 of a compound of Sb, Te, Hg or Tl can be too wide as well as too narrow."], "values": {"filled_shells": {"Rb 4p": {"electrons_per_atom": 6.0, "centre_eV": -12.14, "lower_mark_eV": -12.3, "upper_mark_eV": -11.9}, "Tl 6s": {"electrons_per_atom": 1.7, "centre_eV": -5.93, "lower_mark_eV": -8.5, "upper_mark_eV": -3.5}, "Tl 6p": {"electrons_per_atom": 1.8, "centre_eV": null, "lower_mark_eV": null, "upper_mark_eV": -0.3}, "Sb 5s": {"electrons_per_atom": 1.7, "centre_eV": -8.03, "lower_mark_eV": -9.2, "upper_mark_eV": -5.4}, "Sb 5p": {"electrons_per_atom": 4.1, "centre_eV": -1.0, "lower_mark_eV": -3.4, "upper_mark_eV": -0.3}}, "shares_within_0.3_eV_of_the_valence_band_top_percent": {"Sb 5p": 56, "Tl 6p": 27, "Tl 6s": 5, "the rest": 12}, "shares_within_0.3_eV_of_the_conduction_band_bottom_percent": {"Tl 6p": 73, "Sb 5p": 7, "Tl 6s": 1, "Sb 5s": 1, "the rest": 18}, "shares_of_the_highest_filled_state_percent": {"Sb 5p": 65, "Tl 6p": 19, "Tl 6s": 8, "the rest": 7}, "shares_of_the_lowest_empty_state_percent": {"Tl 6p": 60, "Sb 5s": 3, "Sb 5p": 2, "Tl 6s": 1, "the rest": 33}}, "structure": {"cell": {"a": 7.374, "b": 4.733, "c": 10.482, "beta": 109.55}, "sites": [["Rb", "2e", 0.2119, 0.25, 0.4254], ["Rb", "2e", 0.7318, 0.25, 0.927], ["Tl", "2e", 0.643, 0.25, 0.2818], ["Sb", "2e", 0.1529, 0.25, 0.7834]], "relaxed_in": "r²SCAN+rVV10", "starting_structure": "a calculated one from the Alexandria database"}, "ground_state": {"method": "r²SCAN+rVV10", "program": "our DFT code", "energy_above_hull_meV_per_atom": 0, "magnetic_order": "none"}, "notes_on_the_results": {"notes": ["Part of Tl 6p lies far down, among the s bands, which pull its lower mark down to −8.3 eV, and can pull its centre too, which comes out at −1.66 eV, so neither is given as a value.", "The highest energy at which Rb 4p holds most of the states is −11.95 eV, and the next band begins 0.10 eV above that."]}, "run_times": {"this_property": ["Our DFT code, r²SCAN+rVV10 single point with density of states (8 atoms, 90 k-points, 576-point k-mesh for the density of states): 37 s on 16 vCPUs (Intel Xeon)."]}}